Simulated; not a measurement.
{"formula": "CaSeBr", "space_group": "C2/m", "property": "refractive index and optical absorption", "method": {"name": "r²SCAN+rVV10 by independent particles, moved to HSE06's gap, without excitons, local fields, phonons or spin–orbit coupling", "program": "dft", "known_error": "In our tests on 54 crystals with direct gaps over 1.2 eV, it missed the refractive index measured below the gap by 3% on average, while Abbe numbers were about a quarter too high, and absorption near the edge was often only half the measured."}, "notes": ["Local fields, which are strong in a molecule or a molecular ion, would lower the index most along its bonds, and can halve the birefringence.", "The onsets share the error of HSE06's gap. In our tests on 150 semiconductors to which it gave 1 to 4 eV, HSE06 missed the measured gap by 0.3 eV on average, and was up to about 1 eV too narrow in ionic ones.", "Coordinates of k are in the reciprocal axes of the conventional cell.", "The remaining notes are on the crystal's structure and ground state.", "The gap in r²SCAN+rVV10 is typically 20 to 30% too narrow, by our tests."], "caution": "Some of these results are doubtful; see the notes after them.", "structure": {"cell": {"a": 7.079, "b": 13.723, "c": 4.123, "beta": 125.66}, "sites": [["Ca", "4g", 0, 0.1378, 0], ["Se", "4i", 0.2092, 0, 0.7298], ["Br", "4h", 0, 0.2894, 0.5]], "relaxed_in": "r²SCAN+rVV10", "starting_structure": "a calculated one from the Alexandria database"}, "values": {"refractive_index_at_long_wavelengths": 2.13, "electronic_permittivity": 4.53, "refractive_index_at_589_nm": 2.24, "refractive_index_at_589_nm_by_polarisation": {"along b": 2.09, "at 3° from c": 2.11, "nearly perpendicular to the bc plane": 2.5}, "birefringence_at_long_wavelengths": 0.277, "birefringence_at_589_nm": 0.413, "abbe_number": null, "onset_of_direct_absorption_at_1_per_μm_eV": 3.35, "onset_above_band_gap_eV": 1.56, "onset_of_direct_absorption_at_10_per_μm_eV": 4.19, "direct_absorption_at_589_nm_per_μm": 0.72, "efficiency_of_an_ideal_solar_cell_0.5_μm_thick_by_direct_absorption_percent": 8.1}, "ground_state": {"method": "r²SCAN+rVV10", "program": "dft", "energy_above_hull_meV_per_atom": 31, "magnetic_order": "none"}, "notes_on_the_results": {"notes": ["Every transition is moved up by 0.66 eV, which makes the least direct gap 2.07 eV, as in HSE06. The band gap in HSE06 is 1.79 eV, and without phonons nothing is absorbed between the two.", "The transition across r²SCAN+rVV10's least direct gap, at a point near k = (0.5, 0, 0), is weak: its Kane energy 2|p|²/m is 0.11 eV, as a mean over polarisations. The first transition at that point whose mean Kane energy is 1 eV or more lies 2.31 eV higher.", "Direct absorption that is under 1 per μm, but can still matter in a thick piece, begins at the least direct gap of 2.07 eV.", "Some polarisation reaches 1 per μm at 2.07 eV, and at 4.14 eV all of them do, a spread of 2.07 eV. The first polarisation lies perpendicular to the bc plane and the last along b, 90° apart. In between, the strongest absorption falls back to 0.97 per μm, at 3.78 eV.", "Up to 9 eV, the mean ε₂, smoothed by 0.1 eV, has peaks of 0.20 at 3.5 eV, 4.7 at 4.8 eV, 6.8 at 5.8 eV and 6.0 at 8.5 eV.", "Light of 589 nm lies above the direct gap, so the index there is the real part of a complex one, which we haven't tested and which can change fast with the wavelength. The mean index rises by 0.0495 from 656 to 486 nm, for an Abbe number of 25.0, which doesn't count, since the crystal absorbs at or near those wavelengths.", "Sunlight (AM1.5G) offers 20.0 mA/cm² above the band gap of 1.79 eV, of which a film 500 nm thick on a mirror, with no reflection at its front, absorbs 6.1 by direct transitions. With only the radiative loss of a perfect absorber with that gap, a film's efficiency would be 8.1%."]}, "run_times": {"this_property": ["HSE06 single point with band energies (6 atoms, 105 k-points, bands at 5 k-points): 19 s on 16 vCPUs (Intel Xeon).", "r²SCAN+rVV10 single point with independent-particle optics (6 atoms, 105 k-points, 73 bands, k·p interpolation between the k-points): 51 s on 4 vCPUs (Intel Xeon).", "r²SCAN+rVV10 single point with independent-particle optics (6 atoms, 105 k-points, 1 k-point for the optics, 20 empty bands): 21 s on 4 vCPUs (Intel Xeon).", "Together these used 9.9 vCPU-minutes."]}}